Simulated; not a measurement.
{"step": "Ti(NH2)Br3* + H* → Ti(NH2)Br2* + HBr*", "face": "TiN(100)", "about": "Part of a network of reactions for the thermal atomic layer deposition of TiN on itself. The slab was cut from the crystal at rev-vdW-DF2's lattice (a = 4.230 Å), and is 6.4 Å thick, with its lowest 50% of atoms held and N and Ti outermost. In rev-vdW-DF2 it had the lowest surface energy of 6 endings with the film's own formula, of 6 low-index faces that aren't polar, each in its smallest cell. In rev-vdW-DF2's tests of this slab with Cl, CO and an adatom, a finer k-mesh than the energies' moved an energy of adsorption by up to 0.03 eV (1.4%), a wider cell (where the site was the same) by 0.010 eV (0.5%), and more held layers by 0.12 eV (6.2%), where the percentages are of those energies' mean size. Its low work function can bring the program's warning of density in the vacuum, but 7.5 Å more vacuum moved the energies of NH₃, NH₂ and Br by under 0.001 eV (0.1% of their binding). Vibrations are taken on a rigid slab, so by the reduced mass the stretch of a bond to one of its N, other than H's, can be a quarter or more too low.", "method": "Plane-wave PAW DFT in our DFT code. rev-vdW-DF2 made the structures and vibrations, from starts that learned potentials proposed, and r²SCAN+rVV10, optB88-vdW and RPBE are single points on those structures. optB88-vdW is close kin to rev-vdW-DF2, so their agreement shows little, and RPBE has no dispersion, so it binds large fragments too weakly. A star marks what is adsorbed. Each fragment is alone in its cell on a clean face, where a film that grows is crowded and rough. Energies are electronic, with no zero-point energy unless they say so. The slab is Ti48N48, with its lowest 48 atoms held, in a cell of 1.07 nm² by 25 Å, with a dipole correction. Its k-mesh is 2×2 shifted for structures and 3×3 for energies, which are extrapolated from a Gaussian smearing of 0.2 eV. Each energy had a search for lower electronic states. rev-vdW-DF2's also tested for a magnet, and the other methods have spin only where it found one. Wavenumbers are with the slab held still, so by the reduced mass the stretch of a bond to one of its atoms is too low, by up to about half where that atom is much the lighter. Reactants and products are each at their lowest found, and apart, from runs that aren't among those timed here. Atoms count as bonded within 1.22 times the sum of their covalent radii plus 0.1 Å, and hollows of different stacking aren't told apart.", "search": "The learned potential PET-MAD began 36 scans and 80 guesses with the bonds half made, and refined the lowest. Another learned potential climbed from 32 copies of the lowest tops. DFT tried 1 of the lowest paths, and a lower one may exist. Moves between sites and conformers are taken to be faster than the step. One calculator jumped between all these structures, which is the likely cause of any warning on its trajectory's energy.", "known_errors": ["Against 15 barriers of small molecules on Ru, Rh, Ir and NiAl, derived from measurements (three are those of functionals that match molecular beams, one of them RPBE), the mean absolute error was 0.41 eV (46% of the mean size) in rev-vdW-DF2, 0.50 (55%) in r²SCAN+rVV10, 0.35 (39%) in optB88-vdW and 0.16 (18%) in RPBE. On average rev-vdW-DF2 put the 7 from the gas 0.56 eV (77%) too low, the 5 splittings on the surface 0.29 eV (31%) too low and the 3 recombinations 0.28 eV (22%) too high. In rev-vdW-DF2, 29 differences between them of over 0.2 eV (0.87 on average) were 58% off, and 86% had the right sign. So rev-vdW-DF2 missed our pass mark (0.2 eV and 25%, with differences under 50% off and 85% right in sign). RPBE met it. Trends between faces are barely tested. No measured case had a halogen, a precursor or a large ligand, or was on Mo or a silicide.", "In all 26 whole reactions that were checked against tabulated enthalpies (of metal halides, carbonyls and RuO₄), all four methods put the way from the gaseous precursor to the film too far uphill, by a mean 1.6 to 1.9 eV a molecule (47% to 57% of the mean size). Their spread doesn't show this error, and how it's shared among the steps is unknown.", "A random 162 steps were searched again on PET-MAD alone, about three times as hard and from another seed. In rev-vdW-DF2 its top was over 0.1 eV lower (about 14% of a typical barrier) in 24, and that much higher in 11. Only 10 of the lower ones were converged saddles that lead to the products, and those were at most 0.5 eV lower.", "As a test of the program alone, VASP made r²SCAN+rVV10 single points on the same structures for 1099 steps of smaller fragments without spin. Its barriers differed from our DFT code's by a mean 0.004 eV (0.6% of their mean size), and by at most 0.03."], "outcome": "On the lowest proposed path DFT couldn't converge this step's saddle, so the barrier is only an estimate, which may be too high or too low. The top is no stationary point: DFT relaxed it with its reacting coordinates held where PET-MAD's path was highest, and with springs on any other bond within the adsorbate that was about to part. ", "in_rev-vdW-DF2": {"apart": {"Ti(NH2)Br3*": "Ti to 1 N and 4 Ti; Br to 1 Ti (×3); N to 1 Ti", "H*": "H to 1 Ti", "Ti(NH2)Br2*": "Ti to 1 N and 4 Ti; Br to 1 Ti (×2); N to 1 Ti"}, "at_the_top": {"bonds_to_the_slab_Å": {"Ti1–N(s)": [1.95], "Ti1–Ti(s)": [2.85, 3.01, 3.04, 3.22], "Br2–Ti(s)": [2.84], "Br3–Ti(s)": [2.85], "N5–Ti(s)": [2.18]}, "own_bonds_Å": {"Ti1–Br2": 2.49, "Ti1–Br3": 2.47, "Ti1–N5": 2.0, "N5–H6": 1.02, "N5–H7": 1.02, "Br4–H8": 1.44}, "bader_charge_e": -0.28, "bader_charges_e": {"Ti1": 1.59, "Br2": -0.66, "Br3": -0.65, "Br4": -0.16, "N5": -1.25, "H6": 0.35, "H7": 0.35, "H8": 0.13}, "work_function_eV": {"clean": 3.17, "with_it": 3.42}, "d_band_centre_of_the_bonded_atoms_when_clean_eV": 0.79, "moment_of_the_cell_μB": 0.37, "largest_move_of_a_slab_atom_Å": 0.16, "wavenumbers_cm-1": "196i 13i 39 48 54 62 76 84 85 107 166 169 205 302 315 350 527 552 613 619 1466 2467 3343 3427"}}, "notes": ["HBr* has no energy, as it relaxed to Br* + H*."], "doubts": ["Some of these results are doubtful; see the notes after them."], "notes_on_the_results": {"doubts": ["No minimum was found for HBr on this face, so the barrier leaves out the products. With HBr as a gas they lie 2.43 eV above the reactants in rev-vdW-DF2, and 0.34 eV above this top, so freeing it takes at least that much more."]}, "run_times": ["a search for a fragment's poses with the learned potential PET-MAD (103 atoms): 358 s on 16 vCPUs (AMD EPYC).", "a search for a step's saddles with the learned potential PET-MAD (104 atoms): 4,131 s on 16 vCPUs (Intel Xeon).", "rev-vdW-DF2 search for a saddle and its ends in our DFT code, with the learned potential PET-MAD choosing the steps (104 atoms): 968 s on 16 vCPUs (AMD EPYC).", "rev-vdW-DF2 relaxation of a slab in our DFT code (96 atoms): 72 s on 16 vCPUs (Intel Xeon).", "rev-vdW-DF2 single point on a slab in our DFT code, with a search for lower electronic states, 2 runs (96 atoms): 53 to 339 s each on 16 vCPUs (AMD EPYC, Intel Xeon).", "r²SCAN+rVV10 single point on a slab in our DFT code, with a search for lower electronic states (96 atoms): 141 s on 16 vCPUs (AMD EPYC).", "optB88-vdW single point on a slab in our DFT code, with a search for lower electronic states (96 atoms): 53 s on 16 vCPUs (AMD EPYC).", "RPBE single point on a slab in our DFT code, with a search for lower electronic states (96 atoms): 125 s on 16 vCPUs (Intel Xeon).", "searches for saddles and their ends with a learned potential, and not DFT (104 atoms): 22 s on one shared H100.", "rev-vdW-DF2 single point on a slab in our DFT code, with a search for lower electronic states (104 atoms): 335 s on 32 vCPUs (Intel Xeon).", "r²SCAN+rVV10 single point on a slab in our DFT code, with a search for lower electronic states (104 atoms): 333 s on 32 vCPUs (Intel Xeon).", "optB88-vdW single point on a slab in our DFT code, with a search for lower electronic states (104 atoms): 163 s on 32 vCPUs (AMD EPYC).", "RPBE single point on a slab in our DFT code, with a search for lower electronic states (104 atoms): 143 s on 32 vCPUs (AMD EPYC).", "rev-vdW-DF2 force constants of an adsorbate by finite differences in our DFT code, 2 runs (104 atoms): 657 to 2,138 s each on 16 vCPUs (AMD EPYC, Intel Xeon)."]}